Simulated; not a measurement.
{"formula": "Ca2P2S6", "space_group": "C2/m", "property": "refractive index and optical absorption", "method": {"name": "r²SCAN+rVV10 by independent particles, moved to HSE06's gap, without excitons, local fields, phonons or spin–orbit coupling", "program": "dft", "known_error": "In our tests on 54 crystals with direct gaps over 1.2 eV, it missed the refractive index measured below the gap by 3% on average, while Abbe numbers were about a quarter too high, and absorption near the edge was often only half the measured."}, "notes": ["Local fields would lower the index and the absorption most for light polarised perpendicular to its layers. In our tests on four layered semiconductors, that index less the one within the layers was 0.2 to 0.6 too high, so a large birefringence may be half the real one, and a small one many times too small or of the wrong sign.", "The onsets share the error of HSE06's gap. In our tests on 150 semiconductors to which it gave 1 to 4 eV, HSE06 missed the measured gap by 0.3 eV on average, and was up to about 1 eV too narrow in ionic ones.", "Coordinates of k are in the reciprocal axes of the conventional cell.", "The remaining notes are on the crystal's structure and ground state.", "The gap in r²SCAN+rVV10 is typically 20 to 30% too narrow, by our tests."], "caution": "The crystal's structure or ground state is in some doubt; see the notes after the results.", "values": {"refractive_index_at_long_wavelengths": 2.17, "electronic_permittivity": 4.71, "refractive_index_at_589_nm": 2.25, "refractive_index_at_589_nm_by_polarisation": {"perpendicular to the ab plane": 2.12, "along b": 2.31, "along a": 2.31}, "birefringence_at_long_wavelengths": 0.169, "birefringence_at_589_nm": 0.189, "abbe_number": 20, "onset_of_direct_absorption_at_1_per_μm_eV": 3.92, "onset_above_band_gap_eV": 0.28, "onset_of_direct_absorption_at_10_per_μm_eV": 4.7, "direct_absorption_at_589_nm_per_μm": 0, "efficiency_of_an_ideal_solar_cell_0.5_μm_thick_by_direct_absorption_percent": 0.3}, "structure": {"cell": {"a": 6.519, "b": 11.297, "c": 6.905, "beta": 107.71}, "sites": [["Ca", "4g", 0, 0.1672, 0], ["P", "4i", 0.4458, 0, 0.8314], ["S", "4i", 0.2813, 0, 0.2529], ["S", "8j", 0.2317, 0.3505, 0.2567]], "relaxed_in": "r²SCAN+rVV10", "starting_structure": "a calculated one from the Open Quantum Materials Database"}, "ground_state": {"method": "r²SCAN+rVV10", "program": "dft", "energy_above_hull_meV_per_atom": 78, "magnetic_order": "none"}, "notes_on_the_results": {"notes": ["Every transition is moved up by 0.71 eV, which makes the least direct gap 3.64 eV, as in HSE06. That is also its band gap.", "The transition across r²SCAN+rVV10's least direct gap, at a point near k = (0.67, 0, −0.46), is weak: its Kane energy 2|p|²/m is 0.09 eV, as a mean over polarisations. The first transition at that point whose mean Kane energy is 1 eV or more lies 1.60 eV higher.", "Some polarisation reaches 1 per μm at 3.89 eV, and at 4.08 eV all of them do, a spread of 0.20 eV. The first polarisation lies along b and the last nearly perpendicular to the ab plane, 90° apart.", "Up to 11 eV, the mean ε₂, smoothed by 0.1 eV, has peaks of 8.8 at 5.7 eV, 7.2 at 6.8 eV and 7.0 at 9.2 eV.", "The remaining notes are on the crystal's structure and ground state.", "The crystal lies 78 meV per atom above another structure of this formula, one from the Materials Project in space group P2_1/c."]}, "run_times": {"this_property": ["HSE06 single point with band energies (10 atoms, 36 k-points, bands at 7 k-points): 12 s on 16 vCPUs (AMD EPYC).", "r²SCAN+rVV10 single point with independent-particle optics (10 atoms, 80 k-points, 88 bands, k·p interpolation between the k-points): 52 s on 4 vCPUs (AMD EPYC).", "r²SCAN+rVV10 single point with independent-particle optics (10 atoms, 80 k-points, 1 k-point for the optics, 31 empty bands): 22 s on 4 vCPUs (AMD EPYC).", "Together these used 8.1 vCPU-minutes."]}}